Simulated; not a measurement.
{"formula": "Ti6NbZn", "space_group": "P4/mmm", "property": "relaxed structure and formation energy", "method": {"name": "r²SCAN", "program": "dft", "known_error": "On alloys and other crystals with few anions or none in our tests, it missed measured formation enthalpies by 0.05 eV per atom and volumes by 1.5% on average. Its competing phases and elements may have used any of our builds. Put on one zero, their energies agreed within 0.13 meV per atom in nine of ten, but about one magnetic run in fifty ended in another state."}, "notes": ["A learned potential took the relaxation's first steps, and DFT finished it. No distortion of lower symmetry was looked for, except any that an order of spins or orbitals brings, so the crystal may be unstable against one.", "The hull is built from a list of measured and predicted phases of these elements, in the same method. Most of those were relaxed by a learned potential and then loosely by DFT, which in a few left the potential's cell as it was.", "In our tests the cohesive energies of 22 transition metals missed by 0.4 eV per atom on average, and a compound carries its elements' errors in proportion.", "The states at the Fermi level are averaged over about 0.1 eV.", "A label such as Ti1 counts that element's sites, in the structure's order.", "The formation energy is relative to ω-Ti (lower in r²SCAN than its usual form), bcc Nb and hcp Zn.", "Our list of phases has no other structure of this formula, so none was compared.", "r²SCAN can give a metal moments that are too large, or that the real one lacks, and can choose the wrong order."], "values": {"formation_energy_eV_per_atom": -0.019, "energy_above_hull_meV_per_atom": 49, "cohesive_energy_eV_per_atom": 4.52, "band_gap_eV": 0.0, "states_at_fermi_level_per_eV_per_atom": 1.1, "unenhanced_sommerfeld_coefficient_mJ_per_K2_per_mol_of_atoms": 2.6, "density_g_per_cm3": 5.45, "volume_Å3_per_atom": 16.98, "magnetic_order": "ferrimagnetic", "kind_of_order_is_decided_in_this_method": true, "net_moment_μB_per_formula_unit": 3.62, "dimensions_of_bonding": 3, "is_polar": false, "nearest_neighbours_Å": {"Ti–Ti": 2.81, "Ti–Zn": 2.81, "Ti–Nb": 2.82}, "neighbours": {"Ti1": "10 Ti (8 at 2.81 and 2 at 3.49 Å), 2 Nb at 3.12 Å and 2 Zn at 3.12 Å", "Ti2": "2 Zn at 2.81 Å, 10 Ti at 2.81 to 3.49 Å and 2 Nb at 2.82 Å", "Nb": "12 Ti (8 at 2.82 and 4 at 3.12 Å) and 2 Nb at 3.49 Å", "Zn": "12 Ti (8 at 2.81 and 4 at 3.12 Å)"}, "shortest_distances_of_other_pairs_Å": {"Zn–Zn": 3.49}, "lowest_mixture_of_other_formulas": [{"formula": "Ti", "share_of_atoms": 0.5}, {"formula": "Ti2Zn", "space_group": "I4/mmm", "share_of_atoms": 0.375, "formation_energy_eV_per_atom": -0.18, "structure_is_from": "the Materials Project"}, {"formula": "Nb", "share_of_atoms": 0.125}], "energy_above_that_mixture_meV_per_atom": 49}, "structure": {"cell": {"a": 6.241, "c": 3.488}, "sites": [["Ti", "2e", 0, 0.5, 0.5], ["Ti", "4j", 0.2508, 0.2508, 0], ["Nb", "1b", 0, 0, 0.5], ["Zn", "1d", 0.5, 0.5, 0.5]], "relaxed_in": "r²SCAN", "before_relaxation": {"source": "a calculated one from the Alexandria database", "space_group": "P4/mmm", "cell": {"a": 6.103, "c": 3.625}, "sites": [["Ti", "2e", 0, 0.5, 0.5], ["Ti", "4j", 0.2529, 0.2529, 0], ["Nb", "1b", 0, 0, 0.5], ["Zn", "1d", 0.5, 0.5, 0.5]]}}, "run_times": {"relaxation_and_ground_state": ["The learned potential PET-MAD, first guess at the structure, which DFT may not use (8 atoms): 17 s on 4 vCPUs (AMD EPYC).", "r²SCAN single point, 20 runs (8 atoms): from 12 s (350 k-points, light settings) to 60 s (350 k-points, spin-polarised, light settings) on 4 vCPUs (AMD EPYC), summing to 9.9 min.", "r²SCAN single point, 12 runs (spin-polarised): from 12 s to 56 s (both of those: 16 atoms, 192 k-points, light settings) on 16 vCPUs (AMD EPYC), summing to 4.8 min.", "r²SCAN relaxation, 2 runs (spin-polarised): 17 s (8 atoms, 252 k-points, 7 steps) and 40 s (16 atoms, 320 k-points, 5 steps) on 16 vCPUs (AMD EPYC).", "r²SCAN single point with band energies (8 atoms, 640 k-points, bands at 165 k-points, spin-polarised): 16 s on 16 vCPUs (AMD EPYC).", "Together these used 2.3 vCPU-hours."]}}